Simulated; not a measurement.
{"formula": "V6ReOs", "space_group": "P4/mmm", "property": "Mössbauer parameters", "of": {"nucleus": "189Os"}, "method": {"name": "r²SCAN", "program": "dft", "known_error": "These runs use's own PAW data, which differ from the ground state's."}, "notes": ["The parameters are for atoms at rest. Velocities are for the γ ray of 36.2 keV. The coupling is eQVzz, for the ground level's tabulated quadrupole moment Q of +860 mb (Stone, IAEA, INDC(NDS)-0833, 2021).", "The isomer shift is against a source of ¹⁸⁹Ir, from the density at the nucleus by a straight line that is fitted to the measured shifts of 5 sites. So few sites, none of them in an alloy, make the known error itself unsure, and three of them are complex ions, which we calculated in salts of our own choice. We haven't compared this nucleus's calculated couplings with measured ones.", "Spin–orbit coupling is left out, which can move the gradients at and beside Re and Os. In our tests it moved some heavy elements' by next to nothing, and Bi's in Bi₂Se₃ by over half."], "structure": {"cell": {"a": 4.225, "c": 5.981}, "sites": [["V", "1a", 0, 0, 0], ["V", "1d", 0.5, 0.5, 0.5], ["V", "4i", 0, 0.5, 0.2496], ["Re", "1b", 0, 0, 0.5], ["Os", "1c", 0.5, 0.5, 0]], "relaxed_in": "r²SCAN", "starting_structure": "a calculated one from the Open Quantum Materials Database"}, "values": {"sites": {"Os": {"isomer_shift_mm_per_s": -1.94, "quadrupole_coupling_mm_per_s": 0.28, "Vzz_1e21_V_per_m2": 0.4, "asymmetry": 0, "Vzz_axis": "along c"}}}, "ground_state": {"method": "r²SCAN", "program": "dft", "energy_above_hull_meV_per_atom": 5, "magnetic_order": "none"}, "notes_on_the_results": {"notes": ["By Löwdin's projections in the DFT code, Os's d orbitals hold 6.98 electrons, and dxy + dx²−y² − (dxz + dyz)/2 − dz² is 0.00, with z along the axis of Vzz. These counts move charge from anions to cations, so they compare only between sites with like neighbours, and to about 0.03 electron. A positive imbalance makes Vzz more positive, but uneven p orbitals, which aren't counted, often outweigh it."]}, "run_times": {"this_property": ["r²SCAN single point with electric field gradients (8 atoms, 3,600 k-points): 44 s on 4 vCPUs (Intel Xeon).", "r²SCAN single point with electric field gradients on a coarser k-mesh as a check (8 atoms, 1,694 k-points): 42 s on 4 vCPUs (Intel Xeon).", "r²SCAN single point (8 atoms, 810 k-points): 22 s on 4 vCPUs (Intel Xeon).", "Together these used 7.2 vCPU-minutes."]}}